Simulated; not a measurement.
{"series": "Ions by the loss of O from FeOClₙ, in the gas", "what_changes": "the number of Cl ligands, n", "about": "These values are gathered from the members' own records, and the series may have further members that aren't given here. A pair of members is compared in the methods that have both. The methods disagree on it if two put it in opposite orders, each by more than any stated margin, and it's otherwise too close to tell if one is within that margin. Signs are counted likewise. A percentage is null where the mean size is within the margin. Agreement between methods doesn't show that they're right.", "quantities": [{"quantity": "the threshold at 0 K of dissociative attachment, with the electron on what is lost, in eV", "methods_and_checks": ["A threshold is the least energy that an electron has to bring for the parts at rest, with no barrier or resonance calculated, and a negative one means that the step gives out energy. Single points in PySCF, in a triple-zeta basis with diffuse functions (quadruple zeta for CCSD(T)), on ωB97X-D3(BJ) structures, with a shared spin–orbit shift and, unless the value is vertical, zero-point energy. A member may never have been made. Each ion has the lowest form that any start reached. Other isomers weren't searched for, and may lie lower. Thresholds of attachment aren't checked against measurements."], "members": [{"member": "e⁻ + FeO → Fe + O⁻", "ωB97M-V": 2.34, "PBE0-D3(BJ)": 2.77, "r²SCAN-D4": 3.45, "B2GP-PLYP-D3(BJ)": 1.99, "CCSD(T)": 2.67}, {"member": "e⁻ + FeOCl → FeCl + O⁻", "note": "The methods disagree on the spin of FeCl: the quartet is lower in ωB97M-V, by up to 0.14 eV. The relaxed FeCl is taken as the sextet in every method. ωB97M-V is 0.45 eV from CCSD(T) for this value, so the main value is unsure. Its own record has more doubts.", "ωB97M-V": 2.96, "PBE0-D3(BJ)": 3.07, "r²SCAN-D4": 3.59, "B2GP-PLYP-D3(BJ)": 3.25, "CCSD(T)": 3.41}, {"member": "e⁻ + FeOCl2 → FeCl2 + O⁻", "note": "ωB97M-V is 0.69 eV from CCSD(T) for this value, so the main value is unsure. CCSD(T) is unsure, since its triples move it by 0.80 eV for this value. Its own record has more doubts.", "ωB97M-V": 0.34, "PBE0-D3(BJ)": 0.75, "r²SCAN-D4": 1.76, "B2GP-PLYP-D3(BJ)": -0.08, "CCSD(T)": 1.03}], "agreement": {"margin": 0.05, "all methods": {"on_each_member's_sign": {"agree": 2, "disagree": 1}, "on_each_pair's_order": {"agree": 3, "disagree": 0}}, "PBE0-D3(BJ) against ωB97M-V": {"on_each_member's_sign": {"agree": 3, "disagree": 0}, "on_each_pair's_order": {"agree": 3, "disagree": 0}, "mean_difference": 0.317, "mean_absolute_difference_as_percent_of_the_mean_size": 16.8, "mean_absolute_difference_in_changes_between_members_as_percent_of_their_mean_size": 12.2}, "r²SCAN-D4 against ωB97M-V": {"on_each_member's_sign": {"agree": 3, "disagree": 0}, "on_each_pair's_order": {"agree": 3, "disagree": 0}, "mean_difference": 1.05, "mean_absolute_difference_as_percent_of_the_mean_size": 56.0, "mean_absolute_difference_in_changes_between_members_as_percent_of_their_mean_size": 30.2}, "B2GP-PLYP-D3(BJ) against ωB97M-V": {"on_each_member's_sign": {"agree": 2, "disagree": 1}, "on_each_pair's_order": {"agree": 3, "disagree": 0}, "mean_difference": -0.16, "mean_absolute_difference_as_percent_of_the_mean_size": 18.8, "mean_absolute_difference_in_changes_between_members_as_percent_of_their_mean_size": 27.1}, "CCSD(T) against ωB97M-V": {"on_each_member's_sign": {"agree": 3, "disagree": 0}, "on_each_pair's_order": {"agree": 3, "disagree": 0}, "mean_difference": 0.49, "mean_absolute_difference_as_percent_of_the_mean_size": 26.1, "mean_absolute_difference_in_changes_between_members_as_percent_of_their_mean_size": 13.7}}}, {"quantity": "the threshold at 0 K of dissociative ionisation, in eV", "methods_and_checks": ["A threshold is the least energy that an electron has to bring for the parts at rest, with no barrier or resonance calculated, and a negative one means that the step gives out energy. Single points in PySCF, in a triple-zeta basis with diffuse functions (quadruple zeta for CCSD(T)), on ωB97X-D3(BJ) structures, with a shared spin–orbit shift and, unless the value is vertical, zero-point energy. A member may never have been made. Each ion has the lowest form that any start reached. Other isomers weren't searched for, and may lie lower. The check that follows covers only the members that are marked as within it. On 16 measured thresholds of dissociative ionisation (of halomethanes, three hydrides and three carbonyls), ωB97M-V is off by a mean of 0.25 eV (2.1%), which passes the limit of 3% that was set beforehand, as do its trends."], "members": [{"member": "e⁻ + FeO → Fe⁺ + O + 2 e⁻", "note": "The methods disagree on the spin of Fe⁺: the quartet is lower in ωB97M-V, by up to 0.13 eV. The relaxed Fe⁺ is taken as the sextet in every method. CCSD(T) is unsure, since its triples move it by 0.89 eV for this value. Its own record has more doubts.", "ωB97M-V": 11.88, "PBE0-D3(BJ)": 11.79, "r²SCAN-D4": 12.68, "B2GP-PLYP-D3(BJ)": 11.16, "CCSD(T)": 11.94}, {"member": "e⁻ + FeOCl → FeCl⁺ + O + 2 e⁻", "note": "ωB97M-V is 0.56 eV from CCSD(T) for this value, so the main value is unsure. CCSD(T) is unsure, since its triples move it by 0.66 eV for this value. Its own record has more doubts.", "ωB97M-V": 12.25, "PBE0-D3(BJ)": 12.41, "r²SCAN-D4": 13.06, "B2GP-PLYP-D3(BJ)": 12.61, "CCSD(T)": 12.81}, {"member": "e⁻ + FeOCl2 → FeCl2⁺ + O + 2 e⁻", "note": "CCSD(T) is unsure, since its triples move it by 0.62 eV for this value. In the reference determinant of B2GP-PLYP-D3(BJ), FeOCl2 is a mixture of spins (⟨S²⟩ is 6.64, against 6.00 for a pure quintet), which makes B2GP-PLYP-D3(BJ) less sure.", "ωB97M-V": 12.18, "PBE0-D3(BJ)": 12.18, "r²SCAN-D4": 12.85, "B2GP-PLYP-D3(BJ)": 11.58, "CCSD(T)": 12.52}], "agreement": {"margin": 0.05, "all methods": {"on_each_member's_sign": {"agree": 3, "disagree": 0}, "on_each_pair's_order": {"agree": 3, "disagree": 0}}, "PBE0-D3(BJ) against ωB97M-V": {"on_each_member's_sign": {"agree": 3, "disagree": 0}, "on_each_pair's_order": {"agree": 3, "disagree": 0}, "mean_difference": 0.0233, "mean_absolute_difference_as_percent_of_the_mean_size": 0.7, "mean_absolute_difference_in_changes_between_members_as_percent_of_their_mean_size": 67.6}, "r²SCAN-D4 against ωB97M-V": {"on_each_member's_sign": {"agree": 3, "disagree": 0}, "on_each_pair's_order": {"agree": 3, "disagree": 0}, "mean_difference": 0.76, "mean_absolute_difference_as_percent_of_the_mean_size": 6.3, "mean_absolute_difference_in_changes_between_members_as_percent_of_their_mean_size": 37.8}, "B2GP-PLYP-D3(BJ) against ωB97M-V": {"on_each_member's_sign": {"agree": 3, "disagree": 0}, "on_each_pair's_order": {"agree": 3, "disagree": 0}, "mean_difference": -0.32, "mean_absolute_difference_as_percent_of_the_mean_size": 4.6, "mean_absolute_difference_in_changes_between_members_as_percent_of_their_mean_size": 291.9}, "CCSD(T) against ωB97M-V": {"on_each_member's_sign": {"agree": 3, "disagree": 0}, "on_each_pair's_order": {"agree": 3, "disagree": 0}, "mean_difference": 0.32, "mean_absolute_difference_as_percent_of_the_mean_size": 2.6, "mean_absolute_difference_in_changes_between_members_as_percent_of_their_mean_size": 135.1}}}, {"quantity": "the threshold at 0 K of dissociative attachment, with the electron on what remains, in eV", "methods_and_checks": ["A threshold is the least energy that an electron has to bring for the parts at rest, with no barrier or resonance calculated, and a negative one means that the step gives out energy. Single points in PySCF, in a triple-zeta basis with diffuse functions (quadruple zeta for CCSD(T)), on ωB97X-D3(BJ) structures, with a shared spin–orbit shift and, unless the value is vertical, zero-point energy. A member may never have been made. Each ion has the lowest form that any start reached. Other isomers weren't searched for, and may lie lower. Thresholds of attachment aren't checked against measurements."], "members": [{"member": "e⁻ + FeO → Fe⁻ + O", "note": "ωB97M-V is 0.43 eV from CCSD(T) for this value, so the main value is unsure.", "ωB97M-V": 3.7, "PBE0-D3(BJ)": 3.9, "r²SCAN-D4": 4.48, "B2GP-PLYP-D3(BJ)": 3.3, "CCSD(T)": 4.14}, {"member": "e⁻ + FeOCl → FeCl⁻ + O", "note": "ωB97M-V is 0.50 eV from CCSD(T) for this value, so the main value is unsure. The quartet of FeOCl lies too close to its sextet to be sure of its spin.", "ωB97M-V": 2.67, "PBE0-D3(BJ)": 2.92, "r²SCAN-D4": 3.42, "B2GP-PLYP-D3(BJ)": 3.13, "CCSD(T)": 3.17}, {"member": "e⁻ + FeOCl2 → FeCl2⁻ + O", "note": "ωB97M-V is 0.78 eV from CCSD(T) for this value, so the main value is unsure. CCSD(T) is unsure, since its triples move it by 0.74 eV for this value. Its own record has more doubts.", "ωB97M-V": -0.32, "PBE0-D3(BJ)": 0.21, "r²SCAN-D4": 1.17, "B2GP-PLYP-D3(BJ)": -0.62, "CCSD(T)": 0.46}], "agreement": {"margin": 0.05, "all methods": {"on_each_member's_sign": {"agree": 2, "disagree": 1}, "on_each_pair's_order": {"agree": 3, "disagree": 0}}, "PBE0-D3(BJ) against ωB97M-V": {"on_each_member's_sign": {"agree": 2, "disagree": 1}, "on_each_pair's_order": {"agree": 3, "disagree": 0}, "mean_difference": 0.327, "mean_absolute_difference_as_percent_of_the_mean_size": 14.6, "mean_absolute_difference_in_changes_between_members_as_percent_of_their_mean_size": 8.2}, "r²SCAN-D4 against ωB97M-V": {"on_each_member's_sign": {"agree": 2, "disagree": 1}, "on_each_pair's_order": {"agree": 3, "disagree": 0}, "mean_difference": 1.01, "mean_absolute_difference_as_percent_of_the_mean_size": 45.1, "mean_absolute_difference_in_changes_between_members_as_percent_of_their_mean_size": 18.4}, "B2GP-PLYP-D3(BJ) against ωB97M-V": {"on_each_member's_sign": {"agree": 3, "disagree": 0}, "on_each_pair's_order": {"agree": 3, "disagree": 0}, "mean_difference": -0.08, "mean_absolute_difference_as_percent_of_the_mean_size": 17.3, "mean_absolute_difference_in_changes_between_members_as_percent_of_their_mean_size": 21.4}, "CCSD(T) against ωB97M-V": {"on_each_member's_sign": {"agree": 2, "disagree": 1}, "on_each_pair's_order": {"agree": 3, "disagree": 0}, "mean_difference": 0.573, "mean_absolute_difference_as_percent_of_the_mean_size": 25.7, "mean_absolute_difference_in_changes_between_members_as_percent_of_their_mean_size": 8.5}}}]}